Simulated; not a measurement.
{"formula": "Cs3Pr2SmSe6", "space_group": "C2/m", "property": "effective masses", "method": {"name": "r²SCAN+rVV10 without spin–orbit coupling or phonons, as the bare bands' conductivity masses, averaged over each edge's carriers at 300 K", "program": "Our DFT code and BoltzTraP2 26.3.1", "known_error": "We have no test with 4f electrons in the core, and in our tests against HSE06 with spin–orbit coupling, r²SCAN's mean masses were 8% off for the electrons of 12 semiconductors and 13% off for the holes of nine, which were mostly too light."}, "notes": ["A carrier's mass is the harmonic mean over directions.", "The distance to the next band is the least at one k-point, among the states within 0.1 eV of the edge.", "Real 4f levels, which are left out, can lie within the gap, and then take the place of a band edge.", "Spin–orbit coupling splits a degenerate valence top, and can make the holes' density-of-states mass lighter.", "Coordinates of k are in the reciprocal axes of the conventional cell.", "The remaining notes are on the crystal's structure and ground state.", "Pr and Sm are calculated as trivalent, with their 4f electrons held in the core, so those moments and levels are left out. Their PAW files are pslibrary's, regenerated with an added f projector that was set by agreement with VASP.", "Sm's empty 4f level may really lie below the conduction band, and narrow the gap.", "The gap in r²SCAN+rVV10 is usually too narrow, unless a real 4f level lies inside it."], "values": {"electron_mass_mₑ": 0.49, "electron_masses_by_direction_mₑ": {"along b": 0.45, "along a": 0.45, "normal to the ab plane": 0.61}, "electron_density_of_states_mass_mₑ": 1.2, "effective_density_of_conduction_states_at_300_K_per_cm3": 3.3e+19, "conduction_bottom_at": "zone-boundary point k = (0, 1, 0)", "distance_to_the_next_conduction_band_eV": 0.46, "hole_mass_mₑ": 0.83, "hole_masses_by_direction_mₑ": {"along b": 0.6, "along a": 0.6, "normal to the ab plane": 3.5}, "hole_density_of_states_mass_mₑ": 1.5, "effective_density_of_valence_states_at_300_K_per_cm3": 4.8e+19, "valence_top_at": "Γ", "distance_to_the_next_valence_band_eV": 0.0}, "structure": {"cell": {"a": 7.541, "b": 13.061, "c": 8.716, "beta": 106.76}, "sites": [["Cs", "2a", 0, 0, 0], ["Cs", "4g", 0, 0.3321, 0], ["Pr", "4h", 0, 0.1665, 0.5], ["Sm", "2d", 0, 0.5, 0.5], ["Se", "4i", 0.2363, 0, 0.6928], ["Se", "8j", 0.2282, 0.3359, 0.6923]], "relaxed_in": "r²SCAN+rVV10", "starting_structure": "a calculated one from the Alexandria database"}, "ground_state": {"method": "r²SCAN+rVV10", "program": "our DFT code", "energy_above_hull_meV_per_atom": 2, "magnetic_order_without_4f_moments": "none"}, "notes_on_the_results": {"notes": ["Two bands meet at the valence top, to within 5 meV."]}, "run_times": {"this_property": ["Our DFT code, r²SCAN+rVV10 single point with band energies, 6 runs (12 atoms, 3×3×3 k-mesh): from 11 s to 28 s (both of those: bands at 320 k-points) on 16 vCPUs, summing to 1.9 min.", "BoltzTraP2, band interpolation and Boltzmann transport (12 atoms, 7 bands, 653 irreducible k-points): 31 s on 4 vCPUs (Intel Xeon).", "Together these used 33 vCPU-minutes."]}}